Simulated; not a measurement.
{"material": "amorphous B₀.₆Si₀.₄N₁.₁₃ on 3C-SiC", "family": "amorphous insulators on silicon, germanium and other cubic channels", "design": {"channel": "3C-SiC", "host": "B", "guest": "Si", "share": 0.4, "nitrogen": 1}, "what": "one periodic stack of amorphous B₀.₆Si₀.₄N₁.₁₃ and 3C-SiC(001), with two interfaces", "formula": "B35C60N79Si93", "method": "A stack is periodic, with two abrupt interfaces on 3C-SiC(001), and has no native oxide, interlayer, hydrogen or fixed charge. Both of the channel's faces end in Si. The insulator has just enough extra anions to take the electrons of the faces' cut bonds. The insulator was melted and quenched between the faces by the learned potential PET-MAD, with every mass set to 25 u, under restraints that keep the channel whole, its back bonds free of anions, the anions apart and the film unpolarised. Then r²SCAN relaxed it for up to about eight steps at one k-point, with the channel's inner planes held, and lined up the two sides by the potentials at their atoms. The insulator's edges are medians over 4 cells of the glass alone, which PET-MAD quenched and r²SCAN relaxed. They are from PBE0 with 1/ε∞ of exact exchange, in one snapshot of PET-MAD's zero-point and 300 K vibrations. The channel's edges are HSE06's at r²SCAN's lattice, with the valence edge raised as spin–orbit coupling raises r²SCAN's. The code is our DFT code, but for the channel's lattice and spin–orbit shift and the glass's ε∞, which are VASP's.", "check_against_measurements": {"summary": "This method failed its check, against internal photoemission from one group on 12 channels and photoemission from seven groups on silicon. Between channels, a change in the insulator's conduction edge over the channel's valence edge was 0.68 eV off (root mean square), where 0.5 was allowed and predicting no change gives 0.70. A change of insulator was 0.69 eV off for electrons, against 0.64, and 0.87 for holes, against 0.92. Without silica, both were about twice as far off as predicting no change. Against internal photoemission, the conduction edges of insulators other than silica lay 0.5 eV too low on silicon, on average, and 0.5 eV too high on germanium. Barriers for holes were 0.7 eV too high on average, and Al₂O₃'s and HfO₂'s on silicon 0.9 to 2.3 eV too high. Nine of the alloy channels weren't compared, SiGe among them. The channel's gap, which the barrier for electrons subtracts, is unchecked, as are the density, the permittivity and the bonds.", "properties": {}}, "caveats": ["The potential feels no long-range field, and it sets where the ions near the interface end up, and so the interface's dipole. Melting eight pairs again in r²SCAN moved their mean barriers by up to 0.7 eV, and the standard errors leave that out.", "A stack has a gap if r²SCAN gives it over 0.3 eV at its one k-point. The others are averaged in, and the mean is unsound if they are the majority.", "By our own rule, a cell is partly crystallised if its cations' strongest Bragg peak is over half a perfect crystal's. Glassy ones have 0.15 to 0.4 of it, and some lie between.", "The hybrid's gaps of these glasses can miss those of real films by about 2 eV either way. Silica's is 9.9 eV against a measured 8.9 (Afanas'ev and Stesmans, 2000)."], "this_stack": {"electron_barrier_ev": 3.55, "hole_barrier_ev": -0.872, "r2scan_gap_at_one_k_point_ev": 1.015}, "mean_of_all_stacks": {"electron_barrier_ev": 2.772, "hole_barrier_ev": -0.095, "percent_with_a_gap": 60.0}, "partly_crystallised": false, "strongest_bragg_peak_of_the_cations": 0.14, "mean_atom_of_the_channel_faces": {"bonds_to_insulator_anions": 1.95, "bonds_to_insulator_cations": 0.1, "bonds_along_the_face": 0.0, "share_with_under_four_bonds": 0.05}, "largest_force_left_ev_angstrom": 0.033, "quench_ps": 13.8, "structure_from_learned_potential": {"lattice_angstrom": [[8.708, 4.354, 0.0], [-4.354, 8.708, 0.0], [0.0, 0.0, 32.162]], "sites_fractional": [["Si", 0.0076, 0.0096, 0.4079], ["Si", 0.2982, 0.1018, 0.4044], ["Si", 0.1728, 0.396, 0.4109], ["Si", 0.5274, 0.5102, 0.409], ["Si", 0.4024, 0.8014, 0.4041], ["Si", 0.688, 0.8975, 0.4038], ["Si", 0.5909, 0.2015, 0.4039], ["Si", 0.883, 0.2941, 0.4043], ["Si", 0.8193, 0.6009, 0.4078], ["Si", 0.1173, 0.7025, 0.4031], ["C", 0.2458, 0.2554, 0.3748], ["C", 0.3499, 0.9514, 0.3704], ["C", 0.4558, 0.6488, 0.3736], ["C", 0.5483, 0.3553, 0.3735], ["C", 0.6503, 0.0505, 0.3711], ["C", 0.7571, 0.751, 0.3742], ["C", 0.8495, 0.4506, 0.3719], ["C", 0.9488, 0.1483, 0.372], ["C", 0.0492, 0.8544, 0.3732], ["C", 0.1557, 0.5466, 0.3728], ["Si", 0.0991, 0.2008, 0.3384], ["Si", 0.1996, 0.9016, 0.3379], ["Si", 0.3041, 0.5973, 0.3387], ["Si", 0.3971, 0.3033, 0.3394], ["Si", 0.4987, 0.9995, 0.3373], ["Si", 0.6029, 0.7003, 0.3385], ["Si", 0.6997, 0.4016, 0.3381], ["Si", 0.8006, 0.0987, 0.3376], ["Si", 0.9027, 0.8024, 0.3385], ["Si", 0.0017, 0.4993, 0.3382], ["C", 0.15, 0.05, 0.3046], ["C", 0.45, 0.15, 0.3046], ["C", 0.35, 0.45, 0.3046], ["C", 0.65, 0.55, 0.3046], ["C", 0.55, 0.85, 0.3046], ["C", 0.85, 0.95, 0.3046], ["C", 0.75, 0.25, 0.3046], ["C", 0.05, 0.35, 0.3046], ["C", 0.95, 0.65, 0.3046], ["C", 0.25, 0.75, 0.3046], ["Si", 0.0, 0.0, 0.2708], ["Si", 0.3, 0.1, 0.2708], ["Si", 0.2, 0.4, 0.2708], ["Si", 0.5, 0.5, 0.2708], ["Si", 0.4, 0.8, 0.2708], ["Si", 0.7, 0.9, 0.2708], ["Si", 0.6, 0.2, 0.2708], ["Si", 0.9, 0.3, 0.2708], ["Si", 0.8, 0.6, 0.2708], ["Si", 0.1, 0.7, 0.2708], ["C", 0.25, 0.25, 0.2369], ["C", 0.35, 0.95, 0.2369], ["C", 0.45, 0.65, 0.2369], ["C", 0.55, 0.35, 0.2369], ["C", 0.65, 0.05, 0.2369], ["C", 0.75, 0.75, 0.2369], ["C", 0.85, 0.45, 0.2369], ["C", 0.95, 0.15, 0.2369], ["C", 0.05, 0.85, 0.2369], ["C", 0.15, 0.55, 0.2369], ["Si", 0.1, 0.2, 0.2031], ["Si", 0.2, 0.9, 0.2031], ["Si", 0.3, 0.6, 0.2031], ["Si", 0.4, 0.3, 0.2031], ["Si", 0.5, 1.0, 0.2031], ["Si", 0.6, 0.7, 0.2031], ["Si", 0.7, 0.4, 0.2031], ["Si", 0.8, 0.1, 0.2031], ["Si", 0.9, 0.8, 0.2031], ["Si", 1.0, 0.5, 0.2031], ["C", 0.15, 0.05, 0.1692], ["C", 0.45, 0.15, 0.1692], ["C", 0.35, 0.45, 0.1692], ["C", 0.65, 0.55, 0.1692], ["C", 0.55, 0.85, 0.1692], ["C", 0.85, 0.95, 0.1692], ["C", 0.75, 0.25, 0.1692], ["C", 0.05, 0.35, 0.1692], ["C", 0.95, 0.65, 0.1692], ["C", 0.25, 0.75, 0.1692], ["Si", 0.0, 0.0, 0.1354], ["Si", 0.3, 0.1, 0.1354], ["Si", 0.2, 0.4, 0.1354], ["Si", 0.5, 0.5, 0.1354], ["Si", 0.4, 0.8, 0.1354], ["Si", 0.7, 0.9, 0.1354], ["Si", 0.6, 0.2, 0.1354], ["Si", 0.9, 0.3, 0.1354], ["Si", 0.8, 0.6, 0.1354], ["Si", 0.1, 0.7, 0.1354], ["C", 0.25, 0.25, 0.1015], ["C", 0.35, 0.95, 0.1015], ["C", 0.45, 0.65, 0.1015], ["C", 0.55, 0.35, 0.1015], ["C", 0.65, 0.05, 0.1015], ["C", 0.75, 0.75, 0.1015], ["C", 0.85, 0.45, 0.1015], ["C", 0.95, 0.15, 0.1015], ["C", 0.05, 0.85, 0.1015], ["C", 0.15, 0.55, 0.1015], ["Si", 0.0983, 0.1999, 0.0679], ["Si", 0.1994, 0.8987, 0.0677], ["Si", 0.2993, 0.5999, 0.0672], ["Si", 0.3973, 0.3026, 0.0681], ["Si", 0.4985, 0.9999, 0.0679], ["Si", 0.5987, 0.6989, 0.0683], ["Si", 0.6981, 0.4016, 0.0684], ["Si", 0.7988, 0.101, 0.0675], ["Si", 0.8987, 0.8009, 0.0679], ["Si", 0.999, 0.5001, 0.0678], ["C", 0.1454, 0.0478, 0.0335], ["C", 0.4457, 0.1512, 0.0345], ["C", 0.3442, 0.4487, 0.0326], ["C", 0.6456, 0.5495, 0.0339], ["C", 0.5458, 0.8472, 0.0332], ["C", 0.8463, 0.9517, 0.0318], ["C", 0.7448, 0.2519, 0.0335], ["C", 0.0448, 0.3465, 0.0337], ["C", 0.9469, 0.6525, 0.0348], ["C", 0.2511, 0.7516, 0.0324], ["Si", 0.0006, 0.9966, 0.9983], ["Si", 0.2939, 0.1012, 0.0017], ["Si", 0.1902, 0.3981, 0.9985], ["Si", 0.4968, 0.4999, 0.0002], ["Si", 0.399, 0.8007, 0.9971], ["Si", 0.6938, 0.8897, 0.0009], ["Si", 0.5913, 0.2098, 0.0018], ["Si", 0.8916, 0.3057, 0.0002], ["Si", 0.7957, 0.5991, 0.0016], ["Si", 0.0979, 0.6987, 0.0013], ["N", 0.0351, 0.1788, 0.5975], ["N", 0.0583, 0.8387, 0.4869], ["N", 0.6253, 0.061, 0.9663], ["N", 0.2271, 0.0042, 0.8337], ["B", 0.9996, 0.4048, 0.5466], ["B", 0.2479, 0.1806, 0.9298], ["B", 0.3328, 0.5062, 0.8789], ["B", 0.6015, 0.5455, 0.4747], ["N", 0.7877, 0.1364, 0.6226], ["N", 0.0769, 0.2913, 0.5268], ["N", 0.4375, 0.7709, 0.5561], ["B", 0.546, 0.2923, 0.7816], ["Si", 0.8191, 0.8516, 0.585], ["N", 0.3581, 0.9562, 0.4934], ["N", 0.9604, 0.9782, 0.8433], ["Si", 0.6653, 0.1262, 0.7345], ["B", 0.0102, 0.3151, 0.6154], ["B", 0.0967, 0.2075, 0.7739], ["N", 0.8124, 0.9125, 0.9169], ["N", 0.2913, 0.0562, 0.5694], ["N", 0.9443, 0.685, 0.9232], ["N", 0.4358, 0.3922, 0.6705], ["N", 0.8588, 0.991, 0.4458], ["N", 0.2971, 0.4893, 0.8372], ["N", 0.3105, 0.6415, 0.8975], ["B", 0.973, 0.7232, 0.4695], ["N", 0.6353, 0.6326, 0.6499], ["N", 0.0582, 0.8504, 0.9713], ["N", 0.0716, 0.7135, 0.6349], ["Si", 0.212, 0.8999, 0.4665], ["B", 0.2599, 0.6122, 0.8121], ["N", 0.2766, 0.7522, 0.8288], ["N", 0.9985, 0.4385, 0.5906], ["N", 0.3594, 0.4948, 0.5285], ["N", 0.0619, 0.6716, 0.7183], ["N", 0.8911, 0.5913, 0.6609], ["Si", 0.8029, 0.9932, 0.8656], ["N", 0.161, 0.041, 0.4353], ["N", 0.7118, 0.4029, 0.6526], ["Si", 0.9852, 0.5159, 0.9388], ["N", 0.6792, 0.8789, 0.6186], ["Si", 0.8137, 0.2615, 0.6624], ["B", 0.4468, 0.7349, 0.6924], ["N", 0.2158, 0.5471, 0.7731], ["N", 0.8106, 0.1904, 0.7134], ["N", 0.5433, 0.8645, 0.433], ["Si", 0.4072, 0.9341, 0.547], ["B", 0.4677, 0.0557, 0.949], ["N", 0.5242, 0.8458, 0.6803], ["N", 0.4095, 0.1705, 0.9261], ["N", 0.8059, 0.9557, 0.5389], ["N", 0.0174, 0.3376, 0.4341], ["N", 0.4827, 0.4902, 0.5902], ["B", 0.3449, 0.4757, 0.4841], ["N", 0.3712, 0.9629, 0.9706], ["Si", 0.5514, 0.4752, 0.6382], ["Si", 0.4849, 0.6111, 0.5487], ["B", 0.296, 0.0935, 0.8057], ["N", 0.1308, 0.5472, 0.9721], ["N", 0.7476, 0.7467, 0.9722], ["N", 0.2471, 0.1892, 0.679], ["N", 0.8523, 0.68, 0.5733], ["N", 0.0413, 0.2865, 0.739], ["B", 0.1632, 0.568, 0.7317], ["N", 0.5378, 0.3483, 0.9716], ["Si", 0.9561, 0.6026, 0.6101], ["N", 0.2211, 0.438, 0.462], ["Si", 0.4248, 0.215, 0.6696], ["B", 0.0101, 0.6626, 0.6746], ["B", 0.9294, 0.1885, 0.7409], ["N", 0.1467, 0.8388, 0.8956], ["B", 0.5524, 0.9633, 0.7082], ["N", 0.9831, 0.3115, 0.6594], ["N", 0.0173, 0.3895, 0.9068], ["N", 0.9788, 0.6481, 0.4321], ["B", 0.3085, 0.8931, 0.817], ["Si", 0.1186, 0.3131, 0.6933], ["N", 0.256, 0.7641, 0.4331], ["B", 0.8281, 0.7752, 0.9351], ["Si", 0.3029, 0.3961, 0.7914], ["N", 0.4402, 0.6429, 0.9699], ["N", 0.4657, 0.5024, 0.4594], ["N", 0.8527, 0.4585, 0.9731], ["N", 0.4797, 0.1469, 0.6225], ["Si", 0.6263, 0.0534, 0.6086], ["N", 0.1316, 0.1305, 0.9048], ["N", 0.9224, 0.1465, 0.9688], ["N", 0.8387, 0.7361, 0.4881], ["B", 0.7527, 0.546, 0.6593], ["B", 0.244, 0.7484, 0.8753], ["N", 0.4638, 0.3927, 0.7741], ["N", 0.6663, 0.9579, 0.8383], ["B", 0.3835, 0.586, 0.9322], ["B", 0.373, 0.1635, 0.5906], ["B", 0.3423, 0.4902, 0.69], ["N", 0.1412, 0.9459, 0.6607], ["N", 0.3995, 0.4409, 0.9151], ["B", 0.6181, 0.7851, 0.6477], ["N", 0.4484, 0.1425, 0.4317], ["B", 0.0625, 0.8647, 0.6335], ["B", 0.756, 0.1022, 0.4558], ["N", 0.9577, 0.9311, 0.6076], ["N", 0.7424, 0.2288, 0.433], ["Si", 0.5832, 0.9999, 0.7962], ["N", 0.3062, 0.293, 0.5803], ["Si", 0.4943, 0.0075, 0.4637], ["N", 0.2271, 0.2422, 0.9717], ["N", 0.5669, 0.0294, 0.5573], ["B", 0.1925, 0.0619, 0.6696], ["N", 0.8225, 0.1584, 0.8934], ["N", 0.9809, 0.8583, 0.773], ["N", 0.6815, 0.5516, 0.436], ["N", 0.6375, 0.5747, 0.5173], ["B", 0.0185, 0.7706, 0.7463], ["B", 0.9294, 0.0802, 0.6089], ["Si", 0.1708, 0.1928, 0.5621], ["N", 0.3799, 0.6265, 0.6995], ["B", 0.0523, 0.7943, 0.9282], ["B", 0.3745, 0.4177, 0.5669], ["N", 0.9405, 0.4867, 0.5136], ["B", 0.4533, 0.32, 0.9349], ["Si", 0.1098, 0.9915, 0.8708], ["N", 0.5304, 0.1129, 0.7], ["Si", 0.8114, 0.6111, 0.524], ["Si", 0.7846, 0.073, 0.9379], ["Si", 0.8904, 0.9002, 0.4951], ["N", 0.4043, 0.9878, 0.7936], ["Si", 0.98, 0.2283, 0.9103], ["B", 0.6737, 0.0151, 0.5277], ["N", 0.6271, 0.1804, 0.7838], ["N", 0.981, 0.1107, 0.7766], ["N", 0.2027, 0.4617, 0.7001], ["N", 0.6483, 0.0586, 0.4851], ["N", 0.6396, 0.9527, 0.7451], ["B", 0.9709, 0.9772, 0.7973], ["N", 0.2337, 0.2254, 0.7912], ["Si", 0.062, 0.3907, 0.4826]]}, "structure_after_r2scan": {"lattice_angstrom": [[8.708, 4.354, 0.0], [-4.354, 8.708, 0.0], [0.0, 0.0, 32.162]], "sites_fractional": [["Si", 0.0109, 0.0077, 0.408], ["Si", 0.3013, 0.1014, 0.4047], ["Si", 0.1777, 0.3961, 0.411], ["Si", 0.5293, 0.5096, 0.4094], ["Si", 0.4055, 0.8003, 0.4041], ["Si", 0.6921, 0.897, 0.4042], ["Si", 0.5938, 0.201, 0.4043], ["Si", 0.887, 0.2932, 0.4047], ["Si", 0.8223, 0.6003, 0.4078], ["Si", 0.1197, 0.7017, 0.403], ["C", 0.2481, 0.2549, 0.3745], ["C", 0.3519, 0.951, 0.3704], ["C", 0.4576, 0.6479, 0.3733], ["C", 0.5503, 0.3547, 0.3735], ["C", 0.6523, 0.0499, 0.3711], ["C", 0.7592, 0.7506, 0.3739], ["C", 0.8517, 0.4495, 0.3718], ["C", 0.951, 0.1474, 0.372], ["C", 0.0514, 0.8536, 0.3729], ["C", 0.1579, 0.546, 0.3724], ["Si", 0.1004, 0.201, 0.3388], ["Si", 0.2012, 0.9019, 0.3382], ["Si", 0.3054, 0.5974, 0.3388], ["Si", 0.3988, 0.3032, 0.3396], ["Si", 0.5003, 0.9997, 0.3376], ["Si", 0.6042, 0.7003, 0.3388], ["Si", 0.7012, 0.4018, 0.3384], ["Si", 0.8019, 0.0987, 0.3379], ["Si", 0.9041, 0.8024, 0.3386], ["Si", 0.0029, 0.4992, 0.3385], ["C", 0.15, 0.05, 0.3046], ["C", 0.45, 0.15, 0.3046], ["C", 0.35, 0.45, 0.3046], ["C", 0.65, 0.55, 0.3046], ["C", 0.55, 0.85, 0.3046], ["C", 0.85, 0.95, 0.3046], ["C", 0.75, 0.25, 0.3046], ["C", 0.05, 0.35, 0.3046], ["C", 0.95, 0.65, 0.3046], ["C", 0.25, 0.75, 0.3046], ["Si", 0.0, 0.0, 0.2708], ["Si", 0.3, 0.1, 0.2708], ["Si", 0.2, 0.4, 0.2708], ["Si", 0.5, 0.5, 0.2708], ["Si", 0.4, 0.8, 0.2708], ["Si", 0.7, 0.9, 0.2708], ["Si", 0.6, 0.2, 0.2708], ["Si", 0.9, 0.3, 0.2708], ["Si", 0.8, 0.6, 0.2708], ["Si", 0.1, 0.7, 0.2708], ["C", 0.25, 0.25, 0.2369], ["C", 0.35, 0.95, 0.2369], ["C", 0.45, 0.65, 0.2369], ["C", 0.55, 0.35, 0.2369], ["C", 0.65, 0.05, 0.2369], ["C", 0.75, 0.75, 0.2369], ["C", 0.85, 0.45, 0.2369], ["C", 0.95, 0.15, 0.2369], ["C", 0.05, 0.85, 0.2369], ["C", 0.15, 0.55, 0.2369], ["Si", 0.1, 0.2, 0.2031], ["Si", 0.2, 0.9, 0.2031], ["Si", 0.3, 0.6, 0.2031], ["Si", 0.4, 0.3, 0.2031], ["Si", 0.5, 1.0, 0.2031], ["Si", 0.6, 0.7, 0.2031], ["Si", 0.7, 0.4, 0.2031], ["Si", 0.8, 0.1, 0.2031], ["Si", 0.9, 0.8, 0.2031], ["Si", 1.0, 0.5, 0.2031], ["C", 0.15, 0.05, 0.1692], ["C", 0.45, 0.15, 0.1692], ["C", 0.35, 0.45, 0.1692], ["C", 0.65, 0.55, 0.1692], ["C", 0.55, 0.85, 0.1692], ["C", 0.85, 0.95, 0.1692], ["C", 0.75, 0.25, 0.1692], ["C", 0.05, 0.35, 0.1692], ["C", 0.95, 0.65, 0.1692], ["C", 0.25, 0.75, 0.1692], ["Si", 0.0, 0.0, 0.1354], ["Si", 0.3, 0.1, 0.1354], ["Si", 0.2, 0.4, 0.1354], ["Si", 0.5, 0.5, 0.1354], ["Si", 0.4, 0.8, 0.1354], ["Si", 0.7, 0.9, 0.1354], ["Si", 0.6, 0.2, 0.1354], ["Si", 0.9, 0.3, 0.1354], ["Si", 0.8, 0.6, 0.1354], ["Si", 0.1, 0.7, 0.1354], ["C", 0.25, 0.25, 0.1015], ["C", 0.35, 0.95, 0.1015], ["C", 0.45, 0.65, 0.1015], ["C", 0.55, 0.35, 0.1015], ["C", 0.65, 0.05, 0.1015], ["C", 0.75, 0.75, 0.1015], ["C", 0.85, 0.45, 0.1015], ["C", 0.95, 0.15, 0.1015], ["C", 0.05, 0.85, 0.1015], ["C", 0.15, 0.55, 0.1015], ["Si", 0.0987, 0.1997, 0.0677], ["Si", 0.1996, 0.8985, 0.0676], ["Si", 0.2997, 0.5996, 0.0669], ["Si", 0.3979, 0.3019, 0.0679], ["Si", 0.499, 0.9992, 0.0678], ["Si", 0.5991, 0.699, 0.068], ["Si", 0.6984, 0.4013, 0.0681], ["Si", 0.7994, 0.1005, 0.0673], ["Si", 0.8988, 0.801, 0.0676], ["Si", 0.9991, 0.4998, 0.0674], ["C", 0.1466, 0.0478, 0.0339], ["C", 0.4471, 0.1505, 0.0348], ["C", 0.3454, 0.4482, 0.0328], ["C", 0.6463, 0.5494, 0.0342], ["C", 0.547, 0.847, 0.0334], ["C", 0.847, 0.9516, 0.0319], ["C", 0.7459, 0.2512, 0.0337], ["C", 0.0457, 0.3459, 0.0338], ["C", 0.9473, 0.6526, 0.0349], ["C", 0.2514, 0.7513, 0.0329], ["Si", 0.0025, 0.9965, 0.9982], ["Si", 0.2957, 0.0998, 0.0018], ["Si", 0.1917, 0.3971, 0.9984], ["Si", 0.4979, 0.4994, 0.0001], ["Si", 0.3999, 0.7993, 0.9973], ["Si", 0.6942, 0.8906, 0.0005], ["Si", 0.593, 0.2081, 0.002], ["Si", 0.8928, 0.3051, 1.0], ["Si", 0.7962, 0.5996, 0.0015], ["Si", 0.0985, 0.6987, 0.0013], ["N", 0.0483, 0.1764, 0.5973], ["N", 0.0618, 0.8366, 0.4858], ["N", 0.629, 0.0566, 0.967], ["N", 0.249, 0.002, 0.8365], ["B", 0.0144, 0.403, 0.5468], ["B", 0.2519, 0.1809, 0.9302], ["B", 0.3316, 0.5023, 0.8801], ["B", 0.6076, 0.5429, 0.4749], ["N", 0.8023, 0.1322, 0.6222], ["N", 0.0891, 0.288, 0.5264], ["N", 0.4485, 0.7668, 0.5555], ["B", 0.5634, 0.2858, 0.7853], ["Si", 0.8349, 0.8489, 0.5852], ["N", 0.3625, 0.952, 0.4932], ["N", 0.9732, 0.9787, 0.8429], ["Si", 0.6819, 0.1214, 0.7344], ["B", 0.0262, 0.3131, 0.615], ["B", 0.1126, 0.2012, 0.7728], ["N", 0.8203, 0.91, 0.9169], ["N", 0.3039, 0.0526, 0.5692], ["N", 0.9486, 0.6845, 0.9248], ["N", 0.4565, 0.3861, 0.6709], ["N", 0.8612, 0.9875, 0.4449], ["N", 0.2962, 0.4834, 0.8388], ["N", 0.3092, 0.6379, 0.8987], ["B", 0.9775, 0.7195, 0.469], ["N", 0.6541, 0.6289, 0.6482], ["N", 0.0613, 0.8512, 0.9716], ["N", 0.0916, 0.7119, 0.6339], ["Si", 0.2162, 0.8982, 0.4666], ["B", 0.2682, 0.6069, 0.8125], ["N", 0.2844, 0.7478, 0.8295], ["N", 0.0176, 0.4371, 0.5902], ["N", 0.3675, 0.4916, 0.5289], ["N", 0.0807, 0.6671, 0.7179], ["N", 0.91, 0.5892, 0.6603], ["Si", 0.8142, 0.9889, 0.8641], ["N", 0.1647, 0.0396, 0.435], ["N", 0.7303, 0.3998, 0.6508], ["Si", 0.9873, 0.5155, 0.9393], ["N", 0.6939, 0.8752, 0.618], ["Si", 0.8298, 0.2582, 0.6621], ["B", 0.4683, 0.7287, 0.6946], ["N", 0.2322, 0.5418, 0.773], ["N", 0.8263, 0.1869, 0.713], ["N", 0.5464, 0.8637, 0.4325], ["Si", 0.4168, 0.9299, 0.5476], ["B", 0.4702, 0.0524, 0.9492], ["N", 0.5417, 0.8396, 0.6799], ["N", 0.4132, 0.1686, 0.9273], ["N", 0.8167, 0.9546, 0.5385], ["N", 0.0227, 0.3369, 0.434], ["N", 0.4937, 0.4872, 0.5906], ["B", 0.3509, 0.4744, 0.4848], ["N", 0.3728, 0.9617, 0.9713], ["Si", 0.5689, 0.4722, 0.6384], ["Si", 0.4951, 0.6061, 0.5492], ["B", 0.312, 0.0866, 0.8057], ["N", 0.1314, 0.5464, 0.9732], ["N", 0.7475, 0.747, 0.9723], ["N", 0.2649, 0.1855, 0.6787], ["N", 0.8683, 0.6778, 0.5726], ["N", 0.0589, 0.2824, 0.7383], ["B", 0.1797, 0.5619, 0.7314], ["N", 0.5415, 0.3474, 0.9723], ["Si", 0.9757, 0.6014, 0.6095], ["N", 0.2276, 0.4363, 0.462], ["Si", 0.4426, 0.21, 0.6694], ["B", 0.03, 0.6592, 0.674], ["B", 0.9459, 0.1854, 0.7401], ["N", 0.1512, 0.8366, 0.896], ["B", 0.5715, 0.9573, 0.7072], ["N", 0.9999, 0.3089, 0.6588], ["N", 0.0197, 0.3864, 0.9086], ["N", 0.982, 0.645, 0.4314], ["B", 0.3235, 0.8881, 0.818], ["Si", 0.1367, 0.3107, 0.6927], ["N", 0.2588, 0.7631, 0.4325], ["B", 0.8317, 0.7742, 0.9357], ["Si", 0.3156, 0.3899, 0.793], ["N", 0.4419, 0.6426, 0.9704], ["N", 0.4703, 0.5027, 0.4597], ["N", 0.8538, 0.4583, 0.9737], ["N", 0.4936, 0.1415, 0.6218], ["Si", 0.6409, 0.0489, 0.6087], ["N", 0.1376, 0.1297, 0.9053], ["N", 0.924, 0.1451, 0.9692], ["N", 0.8435, 0.7315, 0.4875], ["B", 0.772, 0.5429, 0.6577], ["B", 0.2468, 0.7449, 0.8752], ["N", 0.4822, 0.3887, 0.7818], ["N", 0.6771, 0.9483, 0.8381], ["B", 0.3835, 0.5848, 0.9329], ["B", 0.3867, 0.1596, 0.5905], ["B", 0.3641, 0.4841, 0.691], ["N", 0.1546, 0.9426, 0.6617], ["N", 0.3969, 0.4373, 0.9169], ["B", 0.6339, 0.7799, 0.647], ["N", 0.4517, 0.1409, 0.4318], ["B", 0.0807, 0.8624, 0.6328], ["B", 0.76, 0.0998, 0.4556], ["N", 0.9742, 0.9284, 0.6069], ["N", 0.746, 0.2268, 0.4329], ["Si", 0.5971, 0.9922, 0.795], ["N", 0.319, 0.2887, 0.5804], ["Si", 0.4983, 0.0057, 0.4641], ["N", 0.2291, 0.2404, 0.9724], ["N", 0.5778, 0.0225, 0.557], ["B", 0.209, 0.0582, 0.6697], ["N", 0.8289, 0.1546, 0.8929], ["N", 0.9989, 0.8507, 0.7741], ["N", 0.6845, 0.5502, 0.4355], ["N", 0.6468, 0.5688, 0.5173], ["B", 0.0361, 0.7653, 0.7462], ["B", 0.9446, 0.0765, 0.6092], ["Si", 0.1835, 0.1892, 0.5625], ["N", 0.4098, 0.6161, 0.702], ["B", 0.0573, 0.7947, 0.9282], ["B", 0.3851, 0.4143, 0.5679], ["N", 0.951, 0.4838, 0.5136], ["B", 0.4555, 0.3188, 0.9358], ["Si", 0.1217, 0.9907, 0.8704], ["N", 0.5493, 0.1069, 0.6992], ["Si", 0.8209, 0.6069, 0.5244], ["Si", 0.7885, 0.0703, 0.9371], ["Si", 0.8938, 0.8954, 0.4948], ["N", 0.4178, 0.9789, 0.7929], ["Si", 0.9846, 0.2248, 0.9101], ["B", 0.6829, 0.0108, 0.5275], ["N", 0.6425, 0.1719, 0.784], ["N", 0.9955, 0.1058, 0.7757], ["N", 0.2228, 0.4587, 0.6998], ["N", 0.6542, 0.0549, 0.4847], ["N", 0.657, 0.947, 0.7446], ["B", 0.9864, 0.973, 0.7963], ["N", 0.2491, 0.2179, 0.7907], ["Si", 0.0691, 0.3873, 0.4828]]}, "definitions": "The barrier for holes is the channel's valence edge less the insulator's, and that for electrons is the insulator's conduction edge less the channel's. By our own rule, the glass's valence edge passes over one filled level for every 20 anions, which in oxides usually puts it 0.2 to 0.7 eV under the highest, and with nitrogen can put it further. Its conduction edge passes over up to as many empty levels that are spread over fewer than ten atoms.", "run_times": ["r²SCAN and HSE06 on the channel's crystal in our DFT code (8 atoms): 9 s on 16 vCPUs (AMD EPYC).", "melt, quench and vibrations of the glass with PET-MAD, 6 runs (143 atoms): 1,501 to 4,120 s each on 4 vCPUs (AMD EPYC, Intel Xeon).", "r²SCAN relaxation of the glass in our DFT code, 4 runs (143 atoms): 183 to 341 s each on 16 vCPUs (Intel Xeon).", "levels of the glass in our DFT code, once with HSE06 and twice with dielectric-dependent PBE0, 4 runs (143 atoms): 163 to 369 s each on 16 vCPUs (AMD EPYC, Intel Xeon).", "r²SCAN relaxation of the glass in our DFT code, with no result, 2 runs: 175 to 1,071 s each on 16 vCPUs (AMD EPYC, Intel Xeon).", "melt and quench of the insulator on the channel with PET-MAD, 10 runs (267 atoms): 775 to 1,856 s each on 16 vCPUs (AMD EPYC, Intel Xeon).", "r²SCAN relaxation of the stack in our DFT code, 10 runs (267 atoms): 91 to 273 s each on 16 vCPUs (AMD EPYC, Intel Xeon)."]}